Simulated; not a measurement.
{"formula": "La2CoHfO6", "space_group": "P2_1/c", "property": "orbital make-up of the electronic states", "method": {"name": "r²SCAN+U (U = 2.3 eV on Co), with Löwdin's projections of the states", "program": "our DFT code", "known_error": "In our tests on eleven compounds of Cr to Ni, VASP's U, which acts on other orbitals than our DFT code's, gave the d states 1 to 9 points more of the valence edge, in one made the lowest empty state another band's, and moved the d states' centre up by up to 0.4 eV and the anion's p down by up to 0.6 in the five where those were compared, while another choice of orbitals often changes a share by 10 to 60% of itself."}, "notes": ["Our DFT code projects the states on free atoms' orbitals, made orthogonal by Löwdin's method, and our own script averages over energy, so counts and shares are approximate.", "A shell's centre is the mean energy of the middle 80% of its filled states, over all its element's atoms, and its marks are the means around their 10% and 90% points. Its count includes its share of the bonds, so a formally empty shell has one too.", "What a shell has below the lowest energy that is counted, as in the 2s bands of N, O and F, is left out, so its count can be short.", "Energies are from the valence-band top, and states are counted down to −12 eV. A shell may have gaps between its marks, so its centre is a mean and needn't be a level. Weight in a distant band can pull a mark far out, and the centre too.", "The U lowers the filled states of the shell that it acts on and raises the empty ones, so these figures depend on its size.", "The shares of the highest filled and the lowest empty state are means over any states that are degenerate with them. Those within 0.3 eV can differ, since a flatter band nearby can outweigh that state.", "The rest of the states lies in shells that aren't named, such as most elements' outer s, or in no orbital, as between the atoms. Most metals' empty p shells aren't projected on, so their neighbours' counts and shares take in part of that weight.", "The d shell of La is wide enough to take in part of the neighbours' states, so its weight in the filled states can be too high.", "The f shell of La is empty in the free atom, so its count is mixed in from other states, and its weight in the filled states depends much on the projection.", "r²SCAN puts the empty f levels of La too low, so their share of the lowest empty states can be too high.", "These states are calculated without spin–orbit coupling, which would split Hf 5d.", "The remaining notes are on the crystal's structure and ground state.", "In our tests on oxides, the gap in r²SCAN with a U missed measured ones by 0.5 eV on average, and was about as often too wide as too narrow.", "r²SCAN+U can choose the wrong magnetic order, or give one to a crystal that really has none."], "caution": "The crystal's structure or ground state is in some doubt; see the notes after the results.", "values": {"filled_shells": {"La 5d": {"electrons_per_atom": 1.2, "centre_eV": -3.11, "lower_mark_eV": -4.5, "upper_mark_eV": -1.6}, "La 4f": {"electrons_per_atom": 0.2, "centre_eV": -2.16, "lower_mark_eV": -3.8, "upper_mark_eV": -1.0}, "Co 3d": {"electrons_per_atom": 7.2, "centre_eV": -2.43, "lower_mark_eV": -4.9, "upper_mark_eV": -0.1}, "Hf 5d": {"electrons_per_atom": 1.7, "centre_eV": -3.48, "lower_mark_eV": -4.7, "upper_mark_eV": -1.9}, "O 2p": {"electrons_per_atom": 4.9, "centre_eV": -2.56, "lower_mark_eV": -4.4, "upper_mark_eV": -1.0}}, "shares_within_0.3_eV_of_the_valence_band_top_percent": {"Co 3d": 66, "O 2p": 30, "La 5d": 1, "Hf 5d": 1, "La 4f": 1, "the rest": 2}, "shares_within_0.3_eV_of_the_conduction_band_bottom_percent": {"Co 3d": 85, "La 4f": 4, "La 5d": 3, "Hf 5d": 3, "O 2p": 3, "the rest": 1}, "shares_of_the_highest_filled_state_percent": {"Co 3d": 64, "O 2p": 33, "La 5d": 1, "La 4f": 1, "the rest": 1}, "shares_of_the_lowest_empty_state_percent": {"Co 3d": 79, "La 5d": 7, "La 4f": 5, "Hf 5d": 4, "O 2p": 3, "the rest": 2}}, "structure": {"cell": {"a": 5.658, "b": 5.8, "c": 9.842, "beta": 124.79}, "sites": [["La", "4e", 0.2364, 0.0479, 0.7486], ["Co", "2a", 0, 0, 0], ["Hf", "2d", 0.5, 0, 0.5], ["O", "4e", 0.1566, 0.2007, 0.4506], ["O", "4e", 0.2464, 0.7085, 0.4456], ["O", "4e", 0.3518, 0.0332, 0.2535]], "relaxed_in": "r²SCAN+U (U = 2.3 eV on Co)", "starting_structure": "a calculated one from the Alexandria database"}, "ground_state": {"method": "r²SCAN+U", "program": "our DFT code", "energy_above_hull_meV_per_atom": 2, "magnetic_order": "antiferromagnetic"}, "notes_on_the_results": {"notes": ["The remaining notes are on the crystal's structure and ground state.", "The electrons with a U may settle in several states, and this is the lowest that a search found in this cell."]}, "run_times": {"this_property": ["Our DFT code, r²SCAN+U single point with density of states (40 atoms, 45 k-points, 360-point k-mesh for the density of states, spin-polarised): 5.8 min on 16 vCPUs (AMD EPYC)."]}}